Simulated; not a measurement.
{"formula": "MgNi3C", "space_group": "Pm-3m", "property": "sound speeds, the Debye temperature, and rough estimates of the thermal conductivity", "method": {"name": "Christoffel's equation for sound, starting from the crystal as relaxed in rev-vdW-DF2", "program": "VASP 6.6.1", "run_in": "rev-vdW-DF2", "by_quantity": ["Debye temperature, longitudinal speed of sound, transverse speed of sound: rev-vdW-DF2, from the elastic constants"], "in_general": "The elastic constants, from strained cells in the ground state's own method, give the speeds and the Debye temperature. Cahill's model gives the conductivity of a glass, and Slack's formula a rough one for the crystal, with no scattering calculated and the anharmonicity guessed from Poisson's ratio. In our test on 51 measured crystals, with r²SCAN's elastic constants, Slack's was typically off by a factor of 2.6, either way. The ground state's own program gives the stresses. Our own scripts fit the elastic constants to them, and apply the published formulas."}, "structure": {"cell": {"a": 3.802}, "sites": [["Mg", "1a", 0, 0, 0], ["Ni", "3c", 0, 0.5, 0.5], ["C", "1b", 0.5, 0.5, 0.5]], "relaxed_in": "rev-vdW-DF2", "starting_structure": "a calculated one from the Materials Project"}, "values": {"longitudinal_sound_speed_of_a_polycrystal_in_km/s": 6.28, "shear_sound_speed_of_a_polycrystal_in_km/s": 2.93, "Debye_mean_of_the_sound_speeds_in_km/s": 3.2, "highest_sound_speed_in_any_direction_in_km/s": 7.1, "lowest_sound_speed_in_any_direction_in_km/s": 2.3, "acoustic_impedance_of_a_polycrystal_in_MRayl": 40.3, "Debye_temperature_from_the_elastic_constants_in_K": 428, "least_lattice_thermal_conductivity_at_300_K_by_Cahill's_model_in_W/(m_K)": 1.14, "lattice_thermal_conductivity_at_300_K_by_Slack's_formula_in_W/(m_K)": null}, "notes_on_the_results": {"notes": ["Sound, from the elastic constants by VASP's rev-vdW-DF2: in a polycrystal 6.28 km/s lengthwise and 2.93 in shear, from a bulk modulus of 180 GPa, a shear modulus of 55.1 GPa and a density of 6.42 g/cm³. Its acoustic impedance is 40.3 MRayl.", "The three waves' speeds in km/s are 7.10, 2.30 and 2.30 along a. Over all directions they range from 2.30 to 7.10.", "Debye temperature: 428 K, from a mean speed of 3.20 km/s, which is over the single crystal's directions and weights the slowest waves most.", "Cahill's model gives 1.14 W/(m K) at 300 K for the conductivity that its lattice would have as a glass, which is roughly the least that it could have.", "In rev-vdW-DF2 it is a metal, whose electrons carry and scatter heat, so Slack's estimate is left out."]}, "run_times": {"this_calculation": ["The learned potential PET-OMat, finite-difference Hessian to precondition DFT's relaxation, 2 runs (5 atoms): 1 s each on 4 vCPUs (AMD EPYC).", "VASP, rev-vdW-DF2 relaxation in a fixed cell for the elastic constants, 2 runs (5 atoms, 18×18×18 k-mesh, 1 step): 9.1 min each on 16 vCPUs (AMD EPYC).", "Together these used 4.9 vCPU-hours."]}}